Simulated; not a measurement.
{"formula": "Cs4RbK3H8", "space_group": "R-3m", "property": "Bader charges", "method": {"name": "r²SCAN+rVV10, with Bader's analysis of the density", "program": "our DFT code", "known_error": "In our tests on over 100 crystals, our DFT code's and VASP's mean charges of an element differed by 0.01 e in the median, and by about 0.3 e at most, in perchlorates, where our DFT code's match a calculation with all the electrons."}, "notes": ["A Bader charge is not an oxidation state: in a salt it's usually smaller, and in an alloy it also counts how the atoms share the space.", "Our own script averages the atoms' charges, and gives any maximum of the density on a bond between two like atoms of a non-metal or metalloid to those atoms.", "The remaining notes are on the crystal's structure and ground state.", "The gap in r²SCAN+rVV10 is typically 20 to 30% too narrow, by our tests."], "values": {"mean_charges_e": {"Cs": 0.75, "Rb": 0.77, "K": 0.79, "H": -0.77}, "mean_basin_volumes_Å3": {"Cs": 40.6, "Rb": 31.1, "K": 24.8, "H": 20.4}}, "structure": {"cell": {"a": 8.406, "c": 21.124}, "sites": [["Cs", "3a", 0, 0, 0], ["Cs", "9e", 0.5, 0, 0], ["Rb", "3b", 0, 0, 0.5], ["K", "9d", 0.5, 0, 0.5], ["H", "6c", 0, 0, 0.241], ["H", "18h", 0.1639, 0.8361, 0.0914]], "relaxed_in": "r²SCAN+rVV10", "starting_structure": "a calculated one from the Alexandria database"}, "ground_state": {"method": "r²SCAN+rVV10", "program": "our DFT code", "energy_above_hull_meV_per_atom": 18, "magnetic_order": "none"}, "run_times": {"this_property": ["Our DFT code, r²SCAN+rVV10 single point with Bader charges (16 atoms, 98 k-points): 37 s on 4 vCPUs (Intel Xeon)."]}}